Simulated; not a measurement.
{"material": "amorphous Si₈₅B₁₅ oxide", "family": "silicate glasses and oxynitrides", "design": {"base": "Si", "second": "B", "second_percent": 15, "third": null, "third_percent": 0, "fourth": null, "fourth_percent": 0, "nitrogen": 0}, "nominal_atomic_percent": {"B": 5.13, "O": 65.81, "Si": 29.06}, "method": "One cell of this glass, which learned potentials quenched from the melt and DFT then relaxed. One cell's values scatter about the glass's. Springs kept the hot anions from pairing. So fast a quench leaves more disorder than a real glass has, and the composition may really crystallise or unmix. VASP then calculated the cells in r²SCAN+rVV10 at one k-point, without spin. A cell counts as relaxed if no force is over 0.15 eV/Å. A learned potential proposes how the ions follow a strain or a field, and directions in which it slides are pinned. That can leave one cell's modulus a fifth too high. The moduli are Voigt's averages, an upper bound. Neighbours are counted within 1.32 times the cation's usual distance to its three nearest anions, and their means are over the cations. The mean bond length averages each kind of bond's median. The formation energy is from the elements' crystals and molecules, whose runs had their own cutoff and k-meshes, with no correction. The electrons' responses are plain r²SCAN's. The spectrum is of independent electrons on a finer mesh, with the empty bands raised by HSE06's shift. Tauc's line is fitted where α is 30,000 to 200,000 per cm, and no gap is given where it ends well below the cells' lowest transitions. The index is at 633 nm, from ε∞ in a finite field, with that spectrum's dispersion.", "check_against_measurements": {"summary": "Against measurements on dense films and bulk glasses of oxides and oxynitrides, this method's mean error, and its root-mean-square error in a change, were: density 1% low and 5% (45 cases); Young's modulus 18% low and 21% (29 cases); index 1% high and 3% (34 cases); dielectric constant κ 3% low and 37% (76 cases); Tauc gap 13% low and 23% (31 cases, and 1 with no value). Over amorphous materials of all sorts, they were 1% high and 2% for 50 bond lengths, and 1% high and 13% for 53 coordination numbers. No formation energy or thermal conductivity was compared.", "properties": {"density": {"bar": "met", "least_change_taken_as_resolved": "12%"}, "Young's modulus": {"bar": "missed, with an error in a change of 21% (23% among films), against a bar of 11% and 64% for predicting no change", "least_change_taken_as_resolved": "26%"}, "refractive index": {"bar": "missed, with an error in a change of 4.1% among films, against a bar of 3.5% and 19% for predicting no change", "least_change_taken_as_resolved": "7%"}, "dielectric constant κ": {"bar": "missed, with an error in a change of 37% (45% among films), against a bar of 15% and 90% for predicting no change", "least_change_taken_as_resolved": "45%"}, "Tauc gap": {"bar": "missed, with an error in a change of 23%, against a bar of 9% and 39% for predicting no change", "least_change_taken_as_resolved": "26%"}, "mean bond length": {"bar": "missed, with an error in a change of 2.7% among films, against a bar of 2% and 22% for predicting no change", "least_change_taken_as_resolved": "4%"}, "mean coordination number": {"bar": "missed, with an error in a change of 13% (15% among films), against a bar of 10% and 69% for predicting no change", "least_change_taken_as_resolved": "17%"}}}, "atoms_in_the_cell": {"B": 4, "O": 64, "Si": 29}, "density_g_per_cm3": 2.092, "youngs_modulus_gpa": 55.582, "mean_coordination": 3.879, "mean_bond_length_angstrom": 1.597, "formation_energy_ev_per_atom": -2.938, "bulk_modulus_gpa": 33.443, "shear_modulus_gpa": 22.723, "failures": [], "structure_from_the_learned_potential": {"cubic_cell_side_angstrom": 11.435, "positions_angstrom": {"B": [[1.144, 9.333, 6.018], [11.229, 7.162, 6.293], [9.613, 3.39, 5.89], [0.388, 6.881, 8.712]], "O": [[10.177, 1.229, 10.528], [9.064, 10.716, 2.178], [5.502, 4.658, 2.15], [10.951, 2.218, 8.133], [3.21, 6.461, 5.047], [5.59, 0.172, 8.41], [5.024, 0.098, 3.589], [2.789, 1.612, 10.674], [1.611, 3.72, 8.422], [1.005, 5.751, 3.824], [2.732, 1.375, 4.082], [3.358, 10.738, 9.536], [7.261, 2.016, 7.522], [8.854, 4.049, 6.823], [5.369, 1.064, 5.959], [8.495, 8.387, 1.357], [0.234, 8.186, 9.118], [10.224, 4.885, 2.774], [10.126, 6.808, 5.592], [7.956, 8.383, 5.867], [9.695, 8.834, 3.951], [10.023, 11.346, 4.55], [10.551, 4.119, 5.214], [5.993, 7.21, 1.631], [7.761, 4.173, 3.355], [4.392, 5.118, 6.93], [5.164, 0.58, 10.988], [0.193, 10.161, 2.852], [8.214, 5.846, 1.283], [0.797, 5.985, 9.632], [11.222, 3.638, 10.324], [1.739, 10.044, 5.033], [8.335, 6.628, 3.787], [10.519, 10.628, 8.992], [5.522, 5.024, 4.67], [0.687, 8.067, 5.756], [0.956, 9.915, 7.24], [8.429, 10.961, 6.614], [0.91, 3.211, 3.636], [6.672, 4.451, 8.243], [9.4, 2.047, 5.7], [7.688, 9.138, 8.489], [3.17, 3.831, 4.922], [4.761, 2.665, 7.937], [4.333, 5.852, 0.189], [7.502, 0.678, 4.468], [3.774, 1.373, 1.674], [1.011, 11.221, 10.581], [9.977, 8.902, 7.246], [4.636, 3.202, 11.421], [0.1, 6.475, 7.44], [1.9, 8.139, 3.24], [7.254, 7.587, 10.711], [4.303, 4.823, 9.369], [5.589, 9.528, 9.993], [2.265, 4.34, 10.948], [2.763, 10.573, 2.676], [7.863, 10.152, 11.025], [5.782, 2.554, 3.787], [3.473, 6.286, 2.546], [1.339, 2.372, 6.122], [1.824, 1.053, 8.324], [10.35, 10.103, 0.112], [8.798, 3.171, 9.315]], "Si": [[7.133, 9.069, 10.021], [2.223, 0.427, 9.748], [4.825, 6.057, 1.696], [5.739, 1.458, 7.466], [10.847, 11.186, 10.47], [11.379, 4.506, 3.863], [3.561, 0.498, 3.004], [6.148, 4.087, 3.505], [8.907, 9.857, 0.809], [10.268, 2.557, 9.585], [4.058, 5.112, 5.372], [1.119, 4.417, 9.817], [7.907, 3.437, 7.983], [9.004, 7.674, 4.809], [4.941, 10.975, 9.748], [4.123, 1.685, 0.146], [5.059, 4.26, 8.102], [5.952, 1.093, 4.454], [8.437, 9.391, 7.069], [8.678, 5.388, 2.785], [2.043, 2.688, 4.692], [7.454, 7.233, 0.874], [11.179, 9.417, 8.19], [1.635, 9.709, 3.438], [2.355, 6.662, 3.668], [10.098, 10.271, 3.362], [8.822, 0.574, 5.4], [1.093, 2.351, 7.705], [3.869, 4.524, 10.868]]}}, "structure_relaxed_by_dft": {"cubic_cell_side_angstrom": 11.43, "positions_angstrom": {"B": [[1.153, 9.335, 6.013], [11.236, 7.152, 6.282], [9.612, 3.395, 5.892], [0.389, 6.875, 8.707]], "O": [[10.172, 1.228, 10.527], [9.055, 10.718, 2.176], [5.498, 4.653, 2.15], [10.943, 2.224, 8.13], [3.208, 6.467, 5.051], [5.607, 0.162, 8.409], [5.026, 0.095, 3.585], [2.79, 1.602, 10.668], [1.616, 3.716, 8.432], [1.007, 5.751, 3.83], [2.738, 1.374, 4.081], [3.36, 10.729, 9.517], [7.255, 2.023, 7.513], [8.847, 4.053, 6.824], [5.361, 1.066, 5.962], [8.492, 8.381, 1.358], [0.224, 8.183, 9.104], [10.221, 4.884, 2.773], [10.124, 6.813, 5.58], [7.947, 8.386, 5.855], [9.691, 8.831, 3.943], [10.018, 11.336, 4.556], [10.553, 4.125, 5.217], [5.997, 7.208, 1.637], [7.759, 4.169, 3.363], [4.38, 5.097, 6.927], [5.163, 0.571, 10.98], [0.191, 10.159, 2.847], [8.21, 5.83, 1.275], [0.801, 5.983, 9.634], [11.216, 3.636, 10.326], [1.745, 10.046, 5.02], [8.328, 6.627, 3.775], [10.501, 10.624, 8.985], [5.52, 5.027, 4.669], [0.699, 8.065, 5.756], [0.953, 9.926, 7.233], [8.426, 10.965, 6.622], [0.909, 3.207, 3.629], [6.656, 4.451, 8.245], [9.403, 2.051, 5.702], [7.691, 9.124, 8.485], [3.169, 3.836, 4.902], [4.754, 2.653, 7.96], [4.33, 5.853, 0.196], [7.499, 0.68, 4.475], [3.781, 1.384, 1.674], [1.008, 11.207, 10.56], [9.976, 8.911, 7.224], [4.642, 3.201, 11.408], [0.106, 6.465, 7.432], [1.899, 8.139, 3.234], [7.259, 7.571, 10.705], [4.282, 4.828, 9.37], [5.586, 9.509, 9.992], [2.262, 4.333, 10.964], [2.762, 10.575, 2.66], [7.855, 10.14, 11.018], [5.775, 2.556, 3.799], [3.479, 6.281, 2.558], [1.344, 2.382, 6.12], [1.822, 1.053, 8.314], [10.342, 10.094, 0.11], [8.786, 3.175, 9.318]], "Si": [[7.132, 9.053, 10.013], [2.224, 0.42, 9.734], [4.826, 6.058, 1.701], [5.736, 1.454, 7.471], [10.838, 11.178, 10.463], [11.375, 4.505, 3.862], [3.564, 0.501, 2.998], [6.147, 4.085, 3.506], [8.9, 9.85, 0.809], [10.257, 2.558, 9.586], [4.053, 5.113, 5.37], [1.121, 4.417, 9.827], [7.898, 3.443, 7.986], [8.995, 7.672, 4.802], [4.943, 10.958, 9.74], [4.127, 1.683, 0.142], [5.042, 4.254, 8.11], [5.947, 1.092, 4.457], [8.431, 9.389, 7.061], [8.674, 5.381, 2.781], [2.044, 2.689, 4.685], [7.456, 7.222, 0.875], [11.171, 9.42, 8.179], [1.636, 9.711, 3.425], [2.352, 6.663, 3.67], [10.092, 10.27, 3.36], [8.821, 0.579, 5.406], [1.092, 2.355, 7.702], [3.866, 4.524, 10.872]]}}, "run_times": ["melt and quench on the learned potential PET-MAD-S 1.6, 2 runs (102 atoms): 2,970 to 3,012 s each on 4 vCPUs (Intel Xeon).", "r²SCAN+rVV10 relaxation in VASP, 6 runs (97 to 102 atoms): 236 to 452 s each on 16 vCPUs (AMD EPYC, Intel Xeon).", "r²SCAN response to a field in VASP, 4 runs (97 to 102 atoms): 976 to 2,209 s each on 16 vCPUs (AMD EPYC).", "r²SCAN response to a field in VASP (again, by damped steps, as the Born charges had missed their sum rule), 4 runs (97 to 102 atoms): 1,609 to 3,538 s each on 16 vCPUs (AMD EPYC, Intel Xeon).", "r²SCAN+rVV10 force constants in VASP, 4 runs (97 to 102 atoms): 440 to 797 s each on 16 vCPUs (AMD EPYC, Intel Xeon).", "r²SCAN+rVV10 elastic constants in VASP, 6 runs (97 to 102 atoms): 804 to 1,221 s each on 16 vCPUs (AMD EPYC, Intel Xeon).", "HSE06 levels in VASP, 4 runs (97 to 102 atoms): 103 to 170 s each on 16 vCPUs (AMD EPYC, Intel Xeon).", "r²SCAN optical spectrum in VASP, 4 runs (97 to 102 atoms): 364 to 620 s each on 16 vCPUs (AMD EPYC).", "melt and quench on the learned potential PET-MAD-S 1.6 (with VASP's single points, to correct its pressure), 4 runs (97 to 102 atoms): 2,689 to 2,757 s each on 4 vCPUs (Intel Xeon)."]}